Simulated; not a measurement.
{"material": "amorphous B₆₈N₂₄Si₈ at 2.803 g/cm³", "family": "covalent amorphous films", "design": {"base": "B", "second": "N", "second_percent": 24, "third": "Si", "third_percent": 8, "fourth": null, "fourth_percent": 0, "packing": 98}, "nominal_atomic_percent": {"B": 68.0, "N": 24.0, "Si": 8.0}, "method": "One cell of this glass, which learned potentials quenched from the melt and DFT then relaxed. One cell's values scatter about the glass's. Springs hindered gas molecules from forming while it was hot, and where there is Si they also hinder any O from bonding to C or H. The density is an input. So fast a quench leaves far more dangling bonds than a real film has, and the composition may really crystallise or unmix. VASP then calculated the cells in r²SCAN+rVV10 at one k-point, without spin. A cell counts as relaxed if no force is over 0.15 eV/Å. A learned potential proposes how the ions follow a strain or a field, and directions in which it slides are pinned. That can leave one cell's modulus a fifth too high. The moduli are Voigt's averages, an upper bound. Neighbours are counted within 0.4 Å of the sum of their covalent radii but not across four-membered rings, and their means are over the atoms other than hydrogen. The mean bond length averages each kind of bond's median, and leaves out bonds to hydrogen. The formation energy is from the elements' crystals and molecules, whose runs had their own cutoff and k-meshes, with no correction. The electrons' responses are plain r²SCAN's. The spectrum is of independent electrons on a finer mesh, with the empty bands raised by HSE06's shift. The index is at 633 nm, from ε∞ in a finite field, with that spectrum's dispersion. A defect's absorption can pull a cell's index below √ε∞.", "check_against_measurements": {"summary": "Against measurements on deposited films, at their measured densities, this method's mean error, and its root-mean-square error in a change, were: Young's modulus 15% high and 31% (9 cases, and 4 with no value); index 31% high and 76% (10 cases, and 7 with no value); dielectric constant κ 4% low and 23% (13 cases, and 1 with no value). Over amorphous materials of all sorts, they were 1% high and 2% for 50 bond lengths, and 1% high and 13% for 53 coordination numbers. The index did no better than predicting no change. No formation energy or thermal conductivity was compared.", "properties": {"Young's modulus": {"bar": "missed, with an error in a change of 31%, against a bar of 22% and 143% for predicting no change", "least_change_taken_as_resolved": "37%"}, "dielectric constant κ": {"bar": "missed, with an error in a change of 23%, against a bar of 15% and 40% for predicting no change", "least_change_taken_as_resolved": "27%"}, "mean bond length": {"bar": "missed, with an error in a change of 2.7% among films, against a bar of 2% and 22% for predicting no change", "least_change_taken_as_resolved": "4%"}, "mean coordination number": {"bar": "missed, with an error in a change of 13% (15% among films), against a bar of 10% and 69% for predicting no change", "least_change_taken_as_resolved": "17%"}}, "failed": {"refractive index": "an error in a change of 76%, against a bar of 3.5% and 18% for predicting no change"}}, "atoms_in_the_cell": {"B": 68, "N": 24, "Si": 8}, "density_g_per_cm3": 2.803, "youngs_modulus_gpa": 388.182, "mean_coordination": 4.64, "mean_bond_length_angstrom": 1.734, "formation_energy_ev_per_atom": -0.248, "pressure_gpa": 0.906, "bulk_modulus_gpa": 212.61, "shear_modulus_gpa": 162.324, "hse06_gap_between_levels_at_gamma_ev": 0.812, "failures": ["It gave no response to a field. The electrons didn't reach self-consistency."], "structure_from_the_learned_potential": {"cubic_cell_side_angstrom": 9.157, "positions_angstrom": {"B": [[4.173, 8.924, 0.874], [6.659, 5.447, 8.781], [7.668, 6.732, 4.846], [3.527, 7.324, 7.042], [5.518, 5.351, 3.33], [8.208, 6.195, 8.14], [5.577, 4.202, 0.567], [4.338, 7.347, 5.436], [3.778, 8.571, 3.466], [6.393, 1.643, 1.011], [6.725, 6.054, 5.956], [6.971, 8.12, 3.956], [7.036, 2.64, 2.651], [4.304, 2.572, 7.682], [8.993, 4.879, 7.154], [4.225, 2.74, 2.87], [2.245, 5.335, 2.67], [8.088, 7.053, 6.561], [5.892, 5.216, 7.149], [5.65, 0.264, 1.576], [5.867, 8.285, 7.658], [5.054, 2.576, 4.936], [3.253, 1.48, 2.399], [4.2, 5.123, 6.975], [1.067, 5.643, 9.137], [1.218, 8.919, 3.101], [3.596, 3.302, 4.303], [4.603, 8.897, 6.687], [3.624, 0.999, 7.453], [0.563, 1.645, 8.592], [5.833, 6.723, 4.675], [2.157, 3.689, 7.827], [7.025, 4.369, 2.948], [0.095, 7.534, 1.172], [8.353, 0.47, 4.436], [6.637, 8.249, 2.283], [7.32, 0.087, 0.986], [0.803, 8.037, 7.829], [2.109, 6.494, 4.026], [3.563, 2.179, 0.075], [3.942, 4.483, 3.022], [1.65, 5.913, 6.489], [0.039, 0.499, 5.917], [6.017, 2.243, 7.419], [5.118, 5.842, 0.367], [1.902, 8.12, 5.353], [6.197, 0.483, 6.51], [8.156, 4.468, 8.642], [4.83, 1.581, 6.332], [8.794, 7.11, 3.688], [5.595, 3.824, 2.194], [1.729, 0.49, 0.69], [4.659, 6.518, 8.082], [4.311, 8.45, 8.332], [5.579, 1.74, 2.537], [2.047, 0.997, 7.196], [1.188, 3.341, 1.145], [0.006, 2.09, 6.644], [2.177, 1.33, 4.672], [6.634, 6.775, 7.535], [7.849, 3.038, 7.494], [8.64, 3.626, 5.909], [5.518, 2.613, 9.027], [6.484, 3.842, 8.161], [6.774, 0.342, 4.931], [2.453, 7.336, 1.545], [6.368, 1.72, 4.053], [5.527, 0.061, 3.441]], "N": [[0.123, 4.468, 0.577], [0.05, 0.7, 3.302], [2.608, 0.597, 3.409], [8.808, 6.713, 2.239], [1.649, 0.423, 5.719], [8.364, 1.749, 8.029], [1.104, 4.239, 2.757], [3.159, 1.008, 0.985], [1.331, 8.406, 1.577], [8.743, 8.43, 6.968], [2.552, 3.443, 0.368], [1.012, 7.693, 4.073], [0.718, 1.881, 0.965], [1.31, 0.215, 8.411], [2.234, 5.999, 0.968], [0.216, 6.942, 8.908], [2.308, 2.742, 4.791], [3.179, 7.6, 4.546], [1.715, 5.478, 5.141], [1.332, 5.019, 7.675], [3.731, 7.834, 2.036], [1.93, 7.36, 6.767], [1.356, 2.382, 7.489], [3.543, 3.854, 7.355]], "Si": [[3.571, 4.789, 0.972], [8.687, 5.008, 2.19], [8.451, 1.407, 1.933], [4.846, 4.727, 5.12], [7.057, 3.558, 4.73], [1.071, 3.928, 4.641], [5.317, 6.849, 2.01], [7.536, 0.171, 8.126]]}}, "structure_relaxed_by_dft": {"cubic_cell_side_angstrom": 9.157, "positions_angstrom": {"B": [[4.153, 8.929, 0.86], [6.641, 5.484, 8.84], [7.615, 6.799, 4.749], [3.535, 7.31, 7.088], [5.496, 5.361, 3.35], [8.203, 6.203, 8.226], [5.54, 4.226, 0.613], [4.402, 7.334, 5.445], [3.776, 8.609, 3.465], [6.271, 1.613, 0.884], [6.779, 6.108, 5.991], [6.847, 8.083, 3.89], [7.098, 2.686, 2.647], [4.219, 2.586, 7.686], [8.919, 4.918, 7.119], [4.257, 2.693, 2.927], [2.289, 5.214, 2.936], [8.113, 6.969, 6.637], [5.929, 5.232, 7.155], [5.606, 0.278, 1.575], [5.853, 8.263, 7.734], [5.077, 2.613, 4.99], [3.243, 1.476, 2.412], [4.187, 5.213, 6.966], [1.12, 5.634, 9.107], [1.24, 8.916, 3.067], [3.579, 3.277, 4.347], [4.6, 8.895, 6.736], [3.638, 0.994, 7.405], [0.543, 1.619, 8.506], [5.869, 6.683, 4.668], [2.085, 3.705, 7.484], [7.021, 4.388, 2.971], [0.214, 7.467, 1.182], [8.386, 0.464, 4.388], [6.606, 8.277, 2.245], [7.232, 0.14, 0.902], [0.832, 8.043, 7.811], [2.173, 6.498, 4.08], [3.578, 2.254, 0.172], [3.952, 4.464, 3.091], [1.678, 5.955, 6.52], [0.031, 0.456, 5.854], [5.983, 2.38, 7.436], [5.099, 5.844, 0.409], [1.926, 8.126, 5.368], [6.191, 0.329, 6.479], [8.157, 4.465, 8.679], [4.892, 1.596, 6.374], [8.867, 7.076, 3.683], [5.609, 3.765, 2.216], [1.729, 0.508, 0.659], [4.737, 6.514, 8.102], [4.271, 8.387, 8.351], [5.637, 1.806, 2.473], [2.062, 0.992, 7.143], [1.221, 3.261, 0.89], [9.123, 2.055, 6.569], [2.156, 1.322, 4.665], [6.654, 6.785, 7.613], [7.837, 3.079, 7.488], [8.601, 3.625, 5.919], [5.412, 2.7, 9.021], [6.487, 3.888, 8.23], [6.758, 0.307, 4.886], [2.497, 7.345, 1.476], [6.403, 1.679, 4.005], [5.509, 0.124, 3.442]], "N": [[0.187, 4.442, 0.598], [0.049, 0.672, 3.227], [2.591, 0.587, 3.403], [8.855, 6.702, 2.232], [1.638, 0.415, 5.715], [8.338, 1.739, 7.949], [1.056, 4.352, 2.988], [3.155, 1.011, 0.986], [1.358, 8.411, 1.544], [8.767, 8.387, 6.931], [2.618, 3.403, 0.573], [1.055, 7.68, 4.06], [0.717, 1.85, 0.868], [1.31, 0.228, 8.367], [2.295, 6.049, 0.838], [0.244, 6.941, 8.911], [2.268, 2.732, 4.784], [3.233, 7.607, 4.582], [1.752, 5.507, 5.207], [1.289, 5.019, 7.618], [3.73, 7.837, 2.057], [1.956, 7.384, 6.8], [1.351, 2.379, 7.407], [3.479, 3.885, 7.325]], "Si": [[3.526, 4.81, 1.07], [8.733, 4.978, 2.25], [8.439, 1.42, 1.875], [4.86, 4.736, 5.15], [7.027, 3.526, 4.742], [1.046, 3.965, 4.729], [5.287, 6.831, 2.044], [7.565, 0.148, 8.039]]}}, "run_times": ["melt and quenches on learned NEPs in LAMMPS, and an anneal on PET-MAD-S 1.6, 6 runs (100 atoms): 3,194 to 3,347 s each on 4 vCPUs (Intel Xeon).", "r²SCAN+rVV10 relaxation in VASP, 6 runs (100 atoms): 292 to 1,314 s each on 16 vCPUs (AMD EPYC, Intel Xeon).", "r²SCAN response to a field in VASP, with no result, 2 runs: 2,661 to 3,892 s each on 16 vCPUs (AMD EPYC).", "r²SCAN+rVV10 elastic constants in VASP, 6 runs (100 atoms): 548 to 1,324 s each on 16 vCPUs (AMD EPYC, Intel Xeon).", "HSE06 levels in VASP, 4 runs (100 atoms): 46 to 59 s each on 16 vCPUs (AMD EPYC, Intel Xeon).", "r²SCAN optical spectrum in VASP, 4 runs (100 atoms): 218 to 269 s each on 16 vCPUs (AMD EPYC, Intel Xeon).", "r²SCAN response to a field in VASP, 2 runs (100 atoms): 374 to 901 s each on 16 vCPUs (AMD EPYC, Intel Xeon).", "r²SCAN+rVV10 force constants in VASP, 2 runs (100 atoms): 445 to 809 s each on 16 vCPUs (AMD EPYC, Intel Xeon)."]}